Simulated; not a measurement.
{"formula": "In3AlSb4", "space_group": "I-42m", "property": "point defect", "of": {"defect": "Mg on Al's site"}, "method": {"name": "DD-RSH-CAM supercell at one k-point, with the atoms held where r²SCAN+rVV10 left them after a search in PBEsol, and corrected for its size", "program": "VASP 6.6.1, with our DFT code for the band gap and the permittivities, and pydefect 0.10.1 for the correction", "known_error": "Four deep acceptors' levels were 0.4 to 1.2 eV deeper than measured."}, "notes": ["Charges from +1 to −1 were calculated, in a supercell of 48 atoms whose images lie 12.0 Å apart. There, at one mean-value k-point, away from Γ, VASP relaxed eight defect structures with PBEsol, and then, with r²SCAN+rVV10, the best at each charge that the defect held. A relaxation stops, often at its first step in the second functional, once it is predicted to gain under 4 meV more in the first or 8 meV in the second, and that gain is counted. One that runs out of steps may have up to 50 meV left. The size correction (after Kumagai and Oba) uses a static permittivity of 15.1 to 15.2 by axis.", "Only the nearest neighbours are listed, so longer bonds may be left out.", "A shallow level's depth isn't the hybrid's own, since the model takes its mass and permittivity from the study in r²SCAN.", "The remaining notes are on the crystal's structure and ground state.", "Without spin–orbit coupling, a narrow gap in r²SCAN+rVV10 of a compound of Sb, Te, Hg or Tl can be too wide as well as too narrow.", "With spin–orbit coupling a gap in r²SCAN+rVV10 is usually too narrow, so it needn't be nearer the real one than the gap without."], "caution": "Some of these results are doubtful; see the notes after them.", "structure": {"cell": {"a": 6.425, "c": 12.845}, "sites": [["In", "2a", 0, 0, 0], ["In", "4d", 0, 0.5, 0.25], ["Al", "2b", 0, 0, 0.5], ["Sb", "8i", 0.2395, 0.2395, 0.3792]], "relaxed_in": "r²SCAN+rVV10", "starting_structure": "a guess, made by putting other elements into another crystal's structure, and relaxing or resizing it with learned potentials"}, "values": {"host_band_gap_eV": 0.91, "stable_charges": [0, -1], "transition_levels": [{"charges": "0/-1", "above_valence_band_eV": 0.02, "below_conduction_band_eV": 0.89, "kind": "shallow acceptor"}]}, "ground_state": {"method": "r²SCAN+rVV10", "program": "our DFT code", "energy_above_hull_meV_per_atom": 1, "magnetic_order": "none"}, "notes_on_the_results": {"notes": ["VASP then ran DD-RSH-CAM on two of the defect's structures and on the perfect cell, with the atoms held. Those are the states that were stable in r²SCAN or might become so, and the hybrid hasn't tested any other charge. The valence-band top is the perfect cell's highest level, moved by r²SCAN's step from its k-point to the true top, and the gap of 0.9 eV is DD-RSH-CAM's by our DFT code. These values leave out spin–orbit coupling, which narrows the ground state's gap by 0.22 eV. DD-RSH-CAM's share of exact exchange falls from 100% at short range to 8% at long range, which is the inverse of the crystal's electronic permittivity, and is half way between at 0.4 Å.", "As the Fermi level rises through the gap, the defect's charge goes from 0 to −1. (0/−1) is shallow: no deeper state of its hole was found, and a hydrogen-like model with a calculated band mass of 0.31 free-electron masses binds it by roughly 0.018 eV. No positive state was found to be stable in the gap.", "Counting from the valence-band top, the study from r²SCAN+rVV10's energies, in HSE06's gap of 0.8 eV, has (0/−1) shallow, about 0.018 eV from the valence-band top by a hydrogen-like model.", "At a charge of −1, it has 4 Sb at 2.75 Å, where Al had 4 Sb at 2.67 Å.", "In DD-RSH-CAM some of the charge is in a band at a charge of 0, so that state is left out.", "These further numbers aren't settled. A state at a charge of 0 isn't counted, since some of the charge is in a band. If it is counted, then by DD-RSH-CAM's own states, at 0 and −1, (0/−1) lies 0.15 eV above the valence-band top. The energy of so spread a hole depends on the cell. At its one k-point, the perfect crystal's highest filled level lies 0.16 eV below the valence-band top, and the hole gains up to 0.12 eV by exchange with itself."]}, "run_times": {"this_property": ["Our DFT code, r²SCAN DFPT permittivity and Born charges with their ground state (8 atoms, 147 k-points, further k-points of its own for the field's response): 44 s on 16 vCPUs (AMD EPYC).", "Our DFT code, RPA@r²SCAN dielectric matrix at one q-point with its ground state (8 atoms, 4 k-points, 1,106 empty bands, 150 eV screening cutoff): 33 s on 16 vCPUs (AMD EPYC).", "Our DFT code, DD-RSH-CAM single point (8 atoms, 75 k-points): 65 s on 16 vCPUs (AMD EPYC).", "Our DFT code, DD-RSH-CAM's screened stand-in single point with band energies (8 atoms, 75 k-points, bands at 1 k-point): 87 s on 16 vCPUs (AMD EPYC).", "Our DFT code, r²SCAN single point, 2 runs (8 atoms): 7 s (32 k-points) and 11 s (147 k-points) on 4 vCPUs (AMD EPYC).", "Our DFT code, r²SCAN single point with band energies, 3 runs (8 atoms): from 11 s (5×5×5 k-mesh, bands at 3 k-points) to 20 s (5×5×5 k-mesh, bands at 61 k-points) on 4 vCPUs, summing to 48 s.", "Our DFT code, HSE06 single point with band energies (8 atoms, 75 k-points, bands at 1 k-point): 52 s on 16 vCPUs (AMD EPYC).", "Our DFT code, r²SCAN DFPT Γ-point phonons, permittivity and Born charges with their ground state (8 atoms, 147 k-points, further k-points of its own for the field's response): 71 s on 16 vCPUs (AMD EPYC).", "pydefect, finite-size charge corrections, 8 runs: 2 to 3 s each on 4 vCPUs, summing to 19 s.", "Its runs, timed or not, include those on the perfect crystal, and the semilocal search for the defect's structures."]}}